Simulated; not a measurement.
{"formula": "CsKPbF6", "space_group": "P312", "property": "relaxed structure and formation energy", "method": {"name": "r²SCAN", "program": "dft", "known_error": "On oxides and halides in our tests, it missed measured formation enthalpies by 0.07 eV per atom and volumes by 1% on average. Its competing phases and elements may have used any of our builds. Put on one zero, their energies agreed within 0.13 meV per atom in nine of ten, but about one magnetic run in fifty ended in another state."}, "notes": ["A learned potential took the relaxation's first steps, and DFT finished it. No distortion of lower symmetry was looked for, except any that an order of spins or orbitals brings, so the crystal may be unstable against one.", "The values with spin–orbit coupling rest on a further run, with no atom moved. All the others leave it out. In our tests on four compounds of Pb, formation energies lay 0.12 eV per atom below measured enthalpies on average without the coupling, and 0.03 below with it.", "The hull is built from a list of measured and predicted phases of these elements, in the same method. Most of those were relaxed by a learned potential and then loosely by DFT, which in a few left the potential's cell as it was.", "Without spin–orbit coupling, which lowers free atoms of Tl, Pb, Bi and Po, the cohesive energy is too high.", "The formation energy is relative to bcc Cs, bcc K, fcc Pb and F₂ molecules.", "Our list of phases has no other structure of this formula, so none was compared.", "The gap of a halide in r²SCAN is typically 25 to 35% too narrow, by our tests."], "values": {"formation_energy_eV_per_atom": -2.605, "energy_above_hull_meV_per_atom": 34, "cohesive_energy_eV_per_atom": 3.67, "band_gap_eV": 4.63, "gap_is_direct": false, "least_direct_gap_eV": 4.64, "density_g_per_cm3": 3.84, "volume_Å3_per_atom": 23.73, "magnetic_order": "none", "formation_energy_with_spin_orbit_eV_per_atom": -2.573, "band_gap_with_spin_orbit_eV": 4.61, "least_direct_gap_with_spin_orbit_eV": 4.62, "dimensions_of_bonding": 3, "is_polar": false, "nearest_neighbours_Å": {"Pb–F": 2.08, "K–F": 2.64, "Cs–F": 3.02}, "neighbours": {"Cs": "6 F at 3.02 Å [CsF₆ octahedron, angles 82 to 101°]", "K": "6 F at 2.64 Å", "Pb": "6 F at 2.08 Å [PbF₆ octahedron, angles 86 to 92°]", "F": "1 Pb at 2.08 Å, 1 K at 2.64 Å and 1 Cs at 3.02 Å"}, "shortest_distances_of_other_pairs_Å": {"K–Pb": 3.75}, "lowest_mixture_of_other_formulas": [{"formula": "Cs2PbF6", "space_group": "P-3m1", "share_of_atoms": 0.5, "formation_energy_eV_per_atom": -2.656, "structure_is_by_analogy": true}, {"formula": "K2PbF6", "space_group": "P-3m1", "share_of_atoms": 0.5, "formation_energy_eV_per_atom": -2.621, "structure_is_by_analogy": true}], "energy_above_that_mixture_meV_per_atom": 34}, "structure": {"cell": {"a": 6.496, "c": 5.844}, "sites": [["Cs", "1a", 0, 0, 0], ["K", "1d", "1/3", "2/3", 0.5], ["Pb", "1f", "2/3", "1/3", 0.5], ["F", "6l", 0.4058, 0.0627, 0.6984]], "relaxed_in": "r²SCAN", "before_relaxation": {"source": "a calculated one from the Alexandria database", "space_group": "P312", "cell": {"a": 6.621, "c": 5.714}, "sites": [["Cs", "1a", 0, 0, 0], ["K", "1d", "1/3", "2/3", 0.5], ["Pb", "1f", "2/3", "1/3", 0.5], ["F", "6l", 0.4063, 0.0618, 0.7042]]}}, "notes_on_the_results": {"notes": ["The relaxed crystal is itself among the listed phases, one from Alexandria.", "No moments survive from a start with parallel spins.", "The band gap is indirect, from a point near k = (0, 0, 0.1) to Γ. At their nearest, the two edges' k-points lie 0.10 Å⁻¹ apart. The least direct gap lies at a point near k = (0, 0, 0.05). Here k is in the reciprocal axes of the conventional cell."]}, "run_times": {"relaxation_and_ground_state": ["The learned potential PET-MAD, first guess at the structure, which DFT may not use (9 atoms): 18 s on 4 vCPUs (AMD EPYC).", "r²SCAN single point, 3 runs (9 atoms): from 6 s (36 k-points) to 27 s (252 k-points) on 4 vCPUs (Intel Xeon), summing to 45 s.", "r²SCAN relaxation (9 atoms, 4×4×4 k-mesh, 6 steps): 14 s on 4 vCPUs (Intel Xeon).", "r²SCAN single point with band energies, 3 runs (9 atoms, 4×4×4 k-mesh): from 11 s (bands at 6 k-points) to 14 s (bands at 63 k-points) on 4 vCPUs (Intel Xeon), summing to 37 s.", "r²SCAN+SOC single point with band energies (9 atoms, 36 k-points, bands at 12 k-points): 27 s on 4 vCPUs (Intel Xeon).", "Together these used 9.4 vCPU-minutes."]}}